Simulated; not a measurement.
{"series": "C on B's site in cubic BN, at each charge, as a scatterer of heat", "what_changes": "the charge", "about": "These values are gathered from the members' own records, and the series may have further members that aren't given here. A pair of members is compared in the methods that have both. The methods disagree on it if two put it in opposite orders, each by more than any stated margin, and it's otherwise too close to tell if one is within that margin. Signs are counted likewise. A percentage is null where the mean size is within the margin. Agreement between methods doesn't show that they're right.", "quantities": [{"quantity": "the thermal resistivity that 1e20 defects per cm³ add at 300 K, in m K/kW", "methods_and_checks": ["Each value is from VASP's force constants in that method, our T-matrix for one defect, and phono3py's Boltzmann equation, with our own sum over the three lowest branches. HSE06 and PBEsol take part of their force constants from r²SCAN, so the three aren't independent. Scattering by free carriers is left out, and for dopants that give them the measured added resistivity is typically four times r²SCAN's. For other impurities r²SCAN's is typically off by a factor of 1.6, either way. Both missed our pass mark of 1.5. Defects nearly always lower the conductivity, so the tally of signs says little here."], "members": [{"member": "a charge of +1", "r²SCAN": 0.0823, "HSE06": 0.0746, "PBEsol": 0.0779}, {"member": "a charge of 0", "r²SCAN": 0.541, "HSE06": 0.491, "PBEsol": 0.481}, {"member": "a charge of −1", "note": "In r²SCAN the guest has moved 0.7 Å off the site of the B that it replaces, so it isn't a plain substitution.", "r²SCAN": 1.05, "HSE06": 0.978, "PBEsol": 1.1}], "agreement": {"all methods": {"on_each_member's_sign": {"agree": 3, "disagree": 0}, "on_each_pair's_order": {"agree": 3, "disagree": 0}}, "HSE06 against r²SCAN": {"on_each_member's_sign": {"agree": 3, "disagree": 0}, "on_each_pair's_order": {"agree": 3, "disagree": 0}, "mean_difference": -0.0432, "mean_absolute_difference_as_percent_of_the_mean_size": 7.8, "mean_absolute_difference_in_changes_between_members_as_percent_of_their_mean_size": 6.6}, "PBEsol against r²SCAN": {"on_each_member's_sign": {"agree": 3, "disagree": 0}, "on_each_pair's_order": {"agree": 3, "disagree": 0}, "mean_difference": -0.0048, "mean_absolute_difference_as_percent_of_the_mean_size": 6.8, "mean_absolute_difference_in_changes_between_members_as_percent_of_their_mean_size": 11.4}}}, {"quantity": "the fall in the conductivity, as a mean over directions, at 300 K with 1e20 defects per cm³, in per cent", "methods_and_checks": ["Each value is from VASP's force constants in that method, our T-matrix for one defect, and phono3py's Boltzmann equation, with our own sum over the three lowest branches. HSE06 and PBEsol take part of their force constants from r²SCAN, so the three aren't independent. Scattering by free carriers is left out, and for dopants that give them the measured added resistivity is typically four times r²SCAN's. For other impurities r²SCAN's is typically off by a factor of 1.6, either way. Both missed our pass mark of 1.5. Defects nearly always lower the conductivity, so the tally of signs says little here."], "members": [{"member": "a charge of +1", "r²SCAN": 6.1, "HSE06": 6.2, "PBEsol": 6.2}, {"member": "a charge of 0", "r²SCAN": 29.9, "HSE06": 30.1, "PBEsol": 28.9}, {"member": "a charge of −1", "note": "In r²SCAN the guest has moved 0.7 Å off the site of the B that it replaces, so it isn't a plain substitution.", "r²SCAN": 45.2, "HSE06": 46.2, "PBEsol": 48.1}], "agreement": {"margin": 1.0, "all methods": {"on_each_member's_sign": {"agree": 3, "disagree": 0}, "on_each_pair's_order": {"agree": 3, "disagree": 0}}, "HSE06 against r²SCAN": {"on_each_member's_sign": {"agree": 3, "disagree": 0}, "on_each_pair's_order": {"agree": 3, "disagree": 0}, "mean_difference": 0.433, "mean_absolute_difference_as_percent_of_the_mean_size": 1.6, "mean_absolute_difference_in_changes_between_members_as_percent_of_their_mean_size": 2.3}, "PBEsol against r²SCAN": {"on_each_member's_sign": {"agree": 3, "disagree": 0}, "on_each_pair's_order": {"agree": 3, "disagree": 0}, "mean_difference": 0.667, "mean_absolute_difference_as_percent_of_the_mean_size": 4.9, "mean_absolute_difference_in_changes_between_members_as_percent_of_their_mean_size": 10.0}}}, {"quantity": "the guest's mean stiffness against being moved alone, as a change in per cent from that of the atom that it replaces", "methods_and_checks": ["Each value is from VASP's force constants in that method, our T-matrix for one defect, and phono3py's Boltzmann equation, with our own sum over the three lowest branches. HSE06 and PBEsol take part of their force constants from r²SCAN, so the three aren't independent. Scattering by free carriers is left out, and for dopants that give them the measured added resistivity is typically four times r²SCAN's. For other impurities r²SCAN's is typically off by a factor of 1.6, either way. Both missed our pass mark of 1.5."], "members": [{"member": "a charge of +1", "r²SCAN": 20.0, "HSE06": 23.0, "PBEsol": 19.0}, {"member": "a charge of 0", "r²SCAN": 9.0, "HSE06": 10.0, "PBEsol": 9.0}, {"member": "a charge of −1", "note": "In r²SCAN the guest has moved 0.7 Å off the site of the B that it replaces, so it isn't a plain substitution.", "r²SCAN": 21.0, "HSE06": 24.0, "PBEsol": 17.0}], "agreement": {"margin": 2.0, "all methods": {"on_each_member's_sign": {"agree": 3, "disagree": 0}, "on_each_pair's_order": {"agree": 2, "disagree": 0, "too_close_to_tell": 1}}, "HSE06 against r²SCAN": {"on_each_member's_sign": {"agree": 3, "disagree": 0}, "on_each_pair's_order": {"agree": 2, "disagree": 0, "too_close_to_tell": 1}, "mean_difference": 2.33, "mean_absolute_difference_as_percent_of_the_mean_size": 14.0, "mean_absolute_difference_in_changes_between_members_as_percent_of_their_mean_size": 16.7}, "PBEsol against r²SCAN": {"on_each_member's_sign": {"agree": 3, "disagree": 0}, "on_each_pair's_order": {"agree": 2, "disagree": 0, "too_close_to_tell": 1}, "mean_difference": -1.67, "mean_absolute_difference_as_percent_of_the_mean_size": 10.0, "mean_absolute_difference_in_changes_between_members_as_percent_of_their_mean_size": 33.3}}}]}